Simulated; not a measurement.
{"formula": "La4ScAg3", "space_group": "Pmmm", "property": "plasma frequency and Fermi velocity", "method": {"name": "r²SCAN", "program": "The DFT code and BoltzTraP2 26.3.1", "known_error": "In our tests on 28 metals, its plasma frequencies missed the measured ones by 13% in the median and were mostly too high, most of all in the magnets Fe and FeSn, at 1.7 and 2.6 times the measured."}, "notes": ["BoltzTraP2 interpolated the bands from 2771 irreducible k-points. The sums over the Fermi surface are at 300 K, without spin–orbit coupling. The plasma frequency is Drude's, unscreened. All electrons are taken to have one mean free path λ, which isn't calculated. Correlations that make electrons heavier are left out.", "These are the figures of the magnetic order that is given, and can change much with that order."], "caution": "The crystal's structure or ground state is in some doubt; see the notes after the results.", "structure": {"cell": {"a": 3.712, "b": 5.507, "c": 11.132}, "sites": [["La", "1a", 0, 0, 0], ["La", "1c", 0, 0, 0.5], ["La", "2r", 0, 0.5, 0.2612], ["Sc", "1f", 0.5, 0.5, 0], ["Ag", "1h", 0.5, 0.5, 0.5], ["Ag", "2s", 0.5, 0, 0.236]], "relaxed_in": "r²SCAN", "starting_structure": "a calculated one from the Alexandria database"}, "values": {"plasma_frequency_eV": 2.88, "rms_fermi_velocity_1e5_m_per_s": 3.11, "resistivity_times_mean_free_path_1e-16_ohm_m2": 19.8, "lowest_plasma_frequency_eV": 2.57, "highest_plasma_frequency_eV": 3.29, "resistivity_times_mean_free_path_along_best_axis_1e-16_ohm_m2": 15.7, "resistivity_times_mean_free_path_along_worst_axis_1e-16_ohm_m2": 24.6, "spin_polarisation_of_current_percent": 1}, "ground_state": {"method": "r²SCAN", "program": "dft", "energy_above_hull_meV_per_atom": 56, "magnetic_order": "ferromagnetic"}, "notes_on_the_results": {"notes": ["The plasma frequency is 3.29 eV along a, 2.74 along c and 2.57 along b, with a root mean square of 2.88.", "The resistivity times λ is 15.7 × 10⁻¹⁶ Ω m² along a, 21.2 along c and 24.6 along b, with a harmonic mean of 19.8.", "The mean plasma frequency is 2.05 eV for the majority spin and 2.03 eV for the minority spin, which add in squares. In these sums the two spins have 0.51 and 0.43 states per eV and atom, with root-mean-square velocities of 2.98 and 3.25 × 10⁵ m/s. With one relaxation time, the current's spin polarisation is 1%, in favour of the majority spin.", "The remaining notes are on the crystal's structure and ground state.", "DFT often gives a metal weak moments that the real one lacks, so this one's may not be real."]}, "run_times": {"this_property": ["r²SCAN single point with band energies, 13 runs (8 atoms, 420 k-points, spin-polarised): from 32 s (bands at 70 k-points) to 92 s (bands at 320 k-points) on 16 vCPUs (AMD EPYC), summing to 11 min.", "BoltzTraP2, band interpolation and Boltzmann transport, 5 runs (8 atoms, 14 bands): from 4 s (70 irreducible k-points) to 56 s (2,771 irreducible k-points) on 4 vCPUs (AMD EPYC), summing to 79 s.", "Together these used 3.0 vCPU-hours."]}}